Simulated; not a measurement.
{"formula": "Sc4Co2Ir", "space_group": "R-3m", "property": "a calculation that gave no result", "of": {"calculation": "a calculation of field gradients", "settings": {"element": "Ir", "spin_orbit": false}}, "method": {"name": "a calculation of field gradients, for the crystal as relaxed in r²SCAN", "program": "dft"}, "notes": ["The remaining notes are on the crystal's structure and ground state.", "r²SCAN puts the magnetic metals Cr, Fe and Co too low in energy beside many of their compounds, so one that has been made can seem unstable, most of all where that element is among its competing phases."], "caution": "The crystal's structure or ground state is in some doubt; see the notes after the results.", "structure": {"cell": {"a": 4.454, "c": 21.636}, "sites": [["Sc", "6c", 0, 0, 0.1269], ["Sc", "6c", 0, 0, 0.3785], ["Co", "6c", 0, 0, 0.2533], ["Ir", "3a", 0, 0, 0]], "relaxed_in": "r²SCAN", "starting_structure": "a calculated one from the Alexandria database"}, "ground_state": {"method": "r²SCAN", "program": "dft", "energy_above_hull_meV_per_atom": 138, "magnetic_order": "antiferromagnetic"}, "notes_on_the_results": {"notes": ["The electrons settled in another state when they were calculated again.", "The remaining notes are on the crystal's structure and ground state.", "Only some starts reach its moments, and DFT often gives such a metal moments that the real one lacks, so this one's may not be real.", "In its magnetic order, a distortion strains the crystal by up to 0.6% and shifts atoms by up to 0.01 Å, which is averaged out in the structure that is given."]}, "run_times": {"this_calculation": ["r²SCAN single point with electric field gradients, 4 runs (14 atoms, spin-polarised, 800 eV cutoff): from 5.2 min (378 k-points) to 15 min (770 k-points) on 16 vCPUs, summing to 33 min."]}}